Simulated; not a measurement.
{"formula": "LaScNiP2", "space_group": "P6_3mc", "property": "relaxed structure and formation energy", "method": {"name": "r²SCAN", "program": "dft", "known_error": "On compounds other than oxides and halides in our tests, it missed measured formation enthalpies by 0.06 eV per atom and volumes by 1.6% on average. Its competing phases and elements may have used any of our builds. Put on one zero, their energies agreed within 0.13 meV per atom in nine of ten, but about one magnetic run in fifty ended in another state."}, "notes": ["A learned potential took the relaxation's first steps, and DFT finished it. No distortion of lower symmetry was looked for, except any that an order of spins or orbitals brings, so the crystal may be unstable against one.", "The hull is built from a list of measured and predicted phases of these elements, in the same method. Most of those were relaxed by a learned potential and then loosely by DFT, which in a few left the potential's cell as it was.", "In our tests the cohesive energies of 22 transition metals missed by 0.4 eV per atom on average, and a compound carries its elements' errors in proportion.", "A label such as P1 counts that element's sites, in the structure's order.", "Our list of phases has no other structure of this formula, so none was compared."], "caution": "Some of these results are doubtful; see the notes after them.", "structure": {"cell": {"a": 4.024, "c": 13.57}, "sites": [["La", "2b", "1/3", "2/3", 0], ["Sc", "2b", "1/3", "2/3", 0.2651], ["Ni", "2a", 0, 0, 0.1748], ["P", "2a", 0, 0, 0.357], ["P", "2b", "1/3", "2/3", 0.6381]], "relaxed_in": "r²SCAN", "before_relaxation": {"source": "a calculated one, made by putting other elements into a structure from the Materials Project or the Crystallography Open Database and relaxing it with the learned potential PET-OMat", "space_group": "P6_3mc", "cell": {"a": 4.029, "c": 13.541}, "sites": [["La", "2b", "1/3", "2/3", 0], ["Sc", "2b", "1/3", "2/3", 0.266], ["Ni", "2a", 0, 0, 0.1719], ["P", "2a", 0, 0, 0.3583], ["P", "2b", "1/3", "2/3", 0.6381]]}}, "values": {"formation_energy_eV_per_atom": -1.49, "energy_above_hull_meV_per_atom": 7, "cohesive_energy_eV_per_atom": 5.37, "band_gap_eV": 0.0, "states_at_fermi_level_per_eV_per_atom": 0.03, "unenhanced_sommerfeld_coefficient_mJ_per_K2_per_mol_of_atoms": 0.07, "density_g_per_cm3": 5.31, "volume_Å3_per_atom": 19.03, "magnetic_order": "none", "dimensions_of_bonding": 3, "is_polar": true, "nearest_neighbours_Å": {"Ni–P": 2.38, "Sc–Ni": 2.63, "La–P": 2.99}, "neighbours": {"La": "6 P (3 at 2.99 and 3 at 3.03 Å), 3 Ni at 3.32 Å, 4 Sc (1 at 3.60 and 3 at 3.94 Å) and 6 La at 4.02 Å [LaP₆ octahedron, angles 83 to 96°]", "Sc": "3 Ni at 2.63 Å, 6 P (3 at 2.64 and 3 at 2.89 Å) and 1 La at 3.60 Å [ScP₆ octahedron, angles 86 to 99°]", "Ni": "4 P (3 at 2.38 and 1 at 2.47 Å), 3 Sc at 2.63 Å and 3 La at 3.32 Å [NiP₄ tetrahedron, angles 102 to 116°]", "P1": "1 Ni at 2.47 Å, 3 Sc at 2.64 Å and 3 La at 3.03 Å", "P2": "3 Ni at 2.38 Å, 3 Sc at 2.89 Å and 3 La at 2.99 Å"}, "lowest_mixture_of_other_formulas": [{"formula": "ScNiP", "space_group": "Pnma", "share_of_atoms": 0.6, "formation_energy_eV_per_atom": -1.281, "structure_is_from": "the Materials Project"}, {"formula": "LaP", "space_group": "Fm-3m", "share_of_atoms": 0.4, "formation_energy_eV_per_atom": -1.823, "structure_is_from": "the Materials Project"}], "energy_above_that_mixture_meV_per_atom": 7}, "notes_on_the_results": {"notes": ["The states at the Fermi level are averaged over about 0.1 eV. Its bands overlap so little that this average may be what gives it most of them, so they and the Sommerfeld coefficient are only rough.", "Through its 6 P, La shares a face with 1 Sc, edges with 6 La, 3 Sc and 3 Ni, and corners with 9 Sc and 6 Ni. Through its 6 P, Sc shares faces with 1 La and 3 Ni, edges with 3 La and 6 Sc, and corners with 9 La and 3 Ni. Through its 4 P, Ni shares faces with 3 Sc, edges with 3 La, and corners with 6 La, 3 Sc and 6 Ni (Ni–P–Ni 116°).", "The formation energy is relative to double hcp La, hcp Sc (ferromagnetic in r²SCAN, unlike the real metal; the moments lower that metal by about 40 meV per Sc atom), ferromagnetic fcc Ni and black P (measured enthalpies usually start from red P or else from white P, which lies higher).", "No lower state came from starting with parallel spins.", "Any gap is under 0.05 eV, as the valence and conduction bands touch or nearly do. They are at most 0.04 eV apart.", "Its bands, in r²SCAN, touch or overlap only slightly, and that functional can close a real gap."]}, "run_times": {"relaxation_and_ground_state": ["r²SCAN single point, 5 runs (10 atoms): from 11 s (243 k-points, light settings) to 25 s (576 k-points) on 4 vCPUs (AMD EPYC), summing to 95 s.", "r²SCAN relaxation (10 atoms, 243 k-points, 6 steps): 26 s on 4 vCPUs (AMD EPYC).", "r²SCAN single point with band energies, 2 runs (10 atoms, 300 k-points): 11 s (bands at 108 k-points) and 16 s (bands at 345 k-points) on 16 vCPUs (AMD EPYC).", "r²SCAN single point with band energies (10 atoms, 300 k-points, bands at 18 k-points): 14 s on 4 vCPUs (AMD EPYC).", "Together these used 16 vCPU-minutes."]}}